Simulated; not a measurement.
{"material": "amorphous SiO₂/largely crystalline HfO₂ with an oxide layer of 50% Be and 50% Cs", "family": "dipole layers between amorphous silica and largely crystalline hafnia", "design": {"dopant": "Cs", "codopant": "Be", "share": 50}, "added_cations_1e14_per_cm2": {"Be": 3.63, "Cs": 3.63}, "method": "Learned potentials made this structure. NEP89 quenched the two films, and PET-MAD relaxed them, and then, with every mass set to 25 u, melted the middle of the stack at 5000 K, held it at 3200 K for 4.5 ps, cooled it to 1400 K in 9 ps and then to 100 K, and relaxed it. r²SCAN at 500 eV (PAW, Γ point, dipole correction) then relaxed it for up to 12 steps, towards 0.12 eV/Å. Atoms tagged 0 stayed where the potentials put them, and those tagged 2 moved as one body. The undoped stacks' and crystalline oxides' values were calculated beforehand in the DFT code, with the same PAW files. A threshold shift is the vacuum step of a blank, which is the same stack with a layer of HfO₂, less this stack's.", "check_against_measurements": "This method missed its check: for six elements, differences between mean shifts were 0.32 V off, where 0.25 was allowed and predicting no change gives 0.44. That supports a large change's direction, and not its size. The other quantities are unchecked. No measured shift was compared for Be. No measured shift was compared for Cs.", "limits": "There is no silicon channel, gate metal or fixed charge, and the layer was put at the interface by hand. The potentials have no explicit long-range electrostatics. PET-MAD's energies favour large dipoles more than r²SCAN's do, so it probably exaggerates differences between layers. The slab's free faces can set its gap. The melt's height is fixed by an assumed volume for each oxide, which the added thickness mostly repeats.", "note": "This is one small glass. Its step scatters from glass to glass by 0.6 to 1.2 V, depending on the layer, so only the mean of many is a prediction. A state's shares are as the DFT code divides it among the atoms, and another division would give other shares.", "zero_of_the_shifts": "The blank only adds HfO₂ to HfO₂, which should shift nothing, yet its vacuum step lies 0.26 ± 0.05 V from that of the stack with no layer, for an unknown cause. So the zero of these shifts is unsure by about that much, and those from the blank were mostly more negative than the measured ones.", "threshold_shift_of_all_cells_V": {"mean": -1.373, "standard_error": 0.101, "cells": 124, "mean_from_the_stack_with_no_layer": -1.105}, "r2SCAN": {"vacuum_step_hafnia_less_silica_eV": -0.912, "slab_gap_eV": 4.117, "highest_filled_state_shares": {"O": 0.94, "Si": 0.0, "Hf": 0.04, "Cs": 0.01, "Be": 0.01}, "lowest_empty_state_shares": {"O": 0.41, "Si": 0.0, "Hf": 0.59, "Cs": 0.0, "Be": 0.0}, "threshold_shift_V": -0.913, "largest_force_left_eV_per_angstrom": 0.117, "dopants": {"Be": {"effective_coordination_number": 3.65, "oxygen_bond_angstrom": 1.621, "share_of_its_oxygens_on_Si": 0.33, "share_of_its_oxygens_on_Hf": 0.67}, "Cs": {"effective_coordination_number": 7.52, "oxygen_bond_angstrom": 3.222, "share_of_its_oxygens_on_Si": 0.52, "share_of_its_oxygens_on_Hf": 0.48}}, "Si_O_Si_bridges": 46, "oxygens_on_one_Si": 4, "O_O_bonds": 0}, "structure_from_the_learned_potentials": {"cell_angstrom": [10.5, 10.5, 29.0], "elements": "O Si O O O O O O Si Si O O O Si O O O Si O O Si O O O Si Si O Si Si Si Si O O O O O O Si Si O Si O Si O O O O O Si Si O O O Si O O O Si O O Si O Si O O Si Si O O O O O Hf O O O Hf O O O O O O O O O Hf O Hf O O O O O O O Hf O O O O O Hf O Hf O O O Hf O Hf Hf Hf O O O Hf O Hf Hf O O O Hf Hf O Hf O Hf O O Hf O O O Hf O Hf Hf Hf O Hf O O O Cs Cs O Be Be O Be O O Cs O Cs Be", "tags": "11000011000111110101000110110001100010001001010111000100100101010110100021211122221122221212212211122111121222221212111121122122212211111212211111111111111111", "positions_angstrom": [[0.277, 4.427, 11.86], [0.814, 1.157, 9.431], [7.84, 9.416, 5.739], [8.157, 5.403, 7.528], [1.144, 0.239, 5.986], [3.814, 4.537, 5.726], [6.75, 8.726, 10.262], [6.841, 0.914, 9.76], [5.002, 1.686, 6.261], [2.759, 5.348, 6.689], [5.724, 2.92, 5.515], [4.025, 0.952, 12.768], [4.64, 10.229, 10.283], [4.303, 10.142, 11.905], [7.975, 4.581, 11.971], [6.502, 6.824, 12.145], [7.448, 3.324, 9.037], [9.413, 5.149, 11.428], [1.737, 1.59, 8.108], [2.973, 9.186, 12.011], [8.158, 5.497, 5.901], [0.932, 2.723, 5.788], [3.029, 6.828, 6.107], [9.298, 5.089, 9.819], [9.595, 8.212, 11.74], [9.995, 9.21, 8.791], [9.738, 8.495, 10.182], [1.516, 3.413, 11.504], [6.322, 9.556, 6.305], [4.019, 7.942, 6.723], [8.679, 4.283, 8.578], [5.054, 5.522, 10.113], [9.55, 6.643, 12.017], [1.177, 5.092, 6.588], [6.14, 9.698, 7.923], [0.122, 8.522, 5.743], [1.515, 0.315, 13.531], [4.744, 5.787, 8.585], [5.435, 4.437, 5.97], [9.903, 0.354, 8.841], [6.658, 5.284, 12.691], [5.652, 0.36, 5.645], [0.051, 3.935, 6.366], [5.294, 4.438, 12.35], [9.838, 3.474, 7.76], [5.108, 2.901, 10.19], [8.956, 8.503, 7.779], [1.266, 0.141, 10.684], [1.545, 9.944, 12.171], [6.205, 2.299, 9.168], [4.578, 7.365, 8.159], [5.369, 8.294, 5.891], [9.338, 4.465, 5.412], [6.732, 8.38, 11.852], [8.583, 6.984, 5.5], [2.973, 9.179, 6.632], [0.762, 2.546, 10.286], [1.333, 9.26, 6.589], [5.412, 1.902, 7.806], [2.896, 4.163, 10.98], [9.041, 8.372, 6.157], [5.602, 9.315, 12.551], [1.845, 1.586, 6.488], [8.225, 8.836, 12.376], [5.596, 4.886, 7.532], [4.512, 4.202, 10.946], [6.062, 9.991, 9.508], [3.397, 1.702, 6.078], [0.36, 8.86, 12.469], [3.217, 5.222, 8.272], [0.969, 8.95, 8.146], [6.674, 5.241, 5.271], [6.517, 7.697, 23.302], [1.68, 7.548, 17.919], [10.473, 5.958, 23.676], [9.205, 0.771, 18.274], [8.169, 9.273, 18.376], [9.36, 2.52, 20.127], [2.415, 9.454, 23.723], [5.22, 9.446, 23.672], [2.734, 4.199, 21.899], [0.014, 4.21, 21.713], [3.96, 9.386, 20.082], [3.977, 2.478, 20.144], [2.416, 5.949, 23.717], [7.99, 0.7, 21.912], [6.516, 0.698, 23.299], [7.662, 9.451, 23.729], [8.323, 5.968, 18.219], [0.021, 0.701, 21.716], [9.579, 4.118, 18.025], [10.466, 2.462, 23.667], [2.74, 0.699, 21.908], [1.265, 2.34, 18.939], [5.271, 7.691, 21.714], [7.992, 7.704, 21.918], [2.645, 9.262, 17.8], [8.284, 9.89, 16.5], [6.362, 9.829, 19.117], [5.263, 4.196, 21.706], [2.41, 2.454, 23.718], [1.482, 5.74, 19.761], [4.901, 0.688, 19.568], [9.521, 7.693, 18.143], [2.668, 2.468, 17.191], [0.022, 7.715, 21.723], [2.702, 1.708, 15.312], [7.986, 4.205, 21.906], [3.854, 5.948, 22.189], [7.657, 2.451, 23.718], [9.104, 5.954, 22.202], [1.266, 4.203, 23.296], [0.376, 4.187, 19.652], [5.269, 0.693, 21.711], [9.308, 9.51, 20.104], [5.219, 5.942, 23.668], [5.196, 7.852, 19.404], [8.318, 5.836, 16.316], [0.516, 7.528, 19.502], [5.085, 4.045, 19.414], [5.215, 2.449, 23.665], [1.398, 3.868, 16.58], [6.272, 2.104, 19.099], [1.272, 7.704, 23.306], [1.267, 0.703, 23.301], [4.514, 5.957, 19.861], [3.856, 9.45, 22.195], [7.662, 5.947, 23.727], [9.1, 2.454, 22.193], [10.455, 1.304, 15.753], [10.472, 9.462, 23.687], [3.85, 2.45, 22.188], [4.131, 3.699, 17.69], [8.246, 2.28, 16.574], [7.015, 7.433, 18.658], [10.074, 3.298, 16.067], [9.324, 4.198, 14.559], [6.512, 4.198, 23.294], [0.148, 0.704, 19.661], [9.108, 9.454, 22.207], [2.74, 7.702, 21.911], [8.064, 2.649, 18.517], [4.375, 8.219, 17.659], [9.438, 5.856, 20.024], [3.628, 0.714, 17.999], [10.449, 7.742, 15.341], [8.962, 1.668, 12.744], [1.306, 9.628, 19.363], [1.433, 0.578, 15.251], [2.682, 1.554, 13.569], [6.825, 5.289, 14.262], [8.14, 5.094, 15.007], [6.988, 4.482, 18.764], [1.84, 9.862, 16.163], [4.081, 5.896, 15.748], [1.897, 2.679, 12.832], [5.507, 0.136, 15.44], [9.083, 0.76, 16.569]]}, "structure_after_r2SCAN": {"cell_angstrom": [10.5, 10.5, 29.0], "elements": "O Si O O O O O O Si Si O O O Si O O O Si O O Si O O O Si Si O Si Si Si Si O O O O O O Si Si O Si O Si O O O O O Si Si O O O Si O O O Si O O Si O Si O O Si Si O O O O O Hf O O O Hf O O O O O O O O O Hf O Hf O O O O O O O Hf O O O O O Hf O Hf O O O Hf O Hf Hf Hf O O O Hf O Hf Hf O O O Hf Hf O Hf O Hf O O Hf O O O Hf O Hf Hf Hf O Hf O O O Cs Cs O Be Be O Be O O Cs O Cs Be", "tags": "11000011000111110101000110110001100010001001010111000100100101010110100021211122221122221212212211122111121222221212111121122122212211111212211111111111111111", "positions_angstrom": [[0.358, 4.412, 11.82], [0.836, 1.121, 9.423], [7.84, 9.416, 5.739], [8.157, 5.403, 7.528], [1.144, 0.239, 5.986], [3.814, 4.537, 5.726], [6.806, 8.671, 10.235], [6.867, 0.882, 9.748], [5.002, 1.686, 6.261], [2.759, 5.348, 6.689], [5.724, 2.92, 5.515], [4.089, 0.859, 12.662], [4.674, 10.14, 10.237], [4.34, 10.024, 11.847], [8.027, 4.477, 11.87], [6.601, 6.727, 12.12], [7.448, 3.324, 9.037], [9.469, 5.086, 11.398], [1.737, 1.59, 8.108], [3.018, 9.058, 11.923], [8.158, 5.497, 5.901], [0.932, 2.723, 5.788], [3.029, 6.828, 6.107], [9.356, 5.076, 9.789], [9.617, 8.148, 11.715], [9.995, 9.21, 8.791], [9.733, 8.473, 10.165], [1.573, 3.366, 11.506], [6.322, 9.556, 6.305], [4.019, 7.942, 6.723], [8.679, 4.283, 8.578], [5.072, 5.498, 10.102], [9.568, 6.58, 11.999], [1.177, 5.092, 6.588], [6.14, 9.698, 7.923], [0.122, 8.522, 5.743], [1.6, 0.232, 13.402], [4.744, 5.787, 8.585], [5.435, 4.437, 5.97], [9.903, 0.354, 8.841], [6.746, 5.178, 12.647], [5.652, 0.36, 5.645], [0.051, 3.935, 6.366], [5.333, 4.4, 12.33], [9.838, 3.474, 7.76], [5.134, 2.862, 10.191], [8.956, 8.503, 7.779], [1.329, 0.05, 10.599], [1.603, 9.84, 12.076], [6.225, 2.271, 9.163], [4.578, 7.365, 8.159], [5.369, 8.294, 5.891], [9.338, 4.465, 5.412], [6.78, 8.287, 11.819], [8.583, 6.984, 5.5], [2.973, 9.179, 6.632], [0.793, 2.477, 10.32], [1.333, 9.26, 6.589], [5.412, 1.902, 7.806], [2.936, 4.126, 10.96], [9.041, 8.372, 6.157], [5.619, 9.185, 12.507], [1.845, 1.586, 6.488], [8.255, 8.779, 12.358], [5.596, 4.886, 7.532], [4.547, 4.171, 10.928], [6.109, 9.945, 9.504], [3.397, 1.702, 6.078], [0.412, 8.774, 12.401], [3.217, 5.222, 8.272], [0.969, 8.95, 8.146], [6.674, 5.241, 5.271], [6.803, 7.328, 23.044], [1.936, 7.222, 17.653], [10.76, 5.59, 23.418], [9.432, 0.426, 18.038], [8.423, 8.925, 18.101], [9.62, 2.152, 19.883], [2.701, 9.086, 23.465], [5.506, 9.078, 23.414], [3.02, 3.831, 21.641], [0.3, 3.842, 21.455], [4.219, 9.027, 19.811], [4.234, 2.125, 19.886], [2.702, 5.58, 23.459], [8.276, 0.332, 21.654], [6.802, 0.329, 23.041], [7.948, 9.082, 23.471], [8.575, 5.622, 18.0], [0.307, 0.333, 21.458], [9.811, 3.753, 17.811], [10.752, 2.093, 23.409], [3.026, 0.331, 21.65], [1.518, 1.974, 18.721], [5.557, 7.323, 21.456], [8.278, 7.336, 21.66], [2.912, 8.937, 17.559], [8.553, 9.568, 16.237], [6.619, 9.475, 18.849], [5.549, 3.828, 21.448], [2.696, 2.085, 23.46], [1.736, 5.399, 19.485], [5.168, 0.334, 19.318], [9.777, 7.346, 17.898], [2.896, 2.172, 17.036], [0.308, 7.347, 21.465], [2.896, 1.468, 15.163], [8.272, 3.837, 21.648], [4.14, 5.58, 21.931], [7.943, 2.082, 23.46], [9.39, 5.586, 21.944], [1.552, 3.834, 23.038], [0.639, 3.847, 19.403], [5.555, 0.324, 21.453], [9.57, 9.148, 19.84], [5.505, 5.574, 23.41], [5.454, 7.5, 19.12], [8.692, 5.466, 16.105], [0.775, 7.2, 19.239], [5.349, 3.698, 19.166], [5.501, 2.081, 23.407], [1.604, 3.587, 16.444], [6.52, 1.763, 18.852], [1.558, 7.336, 23.048], [1.553, 0.335, 23.043], [4.784, 5.605, 19.617], [4.142, 9.081, 21.937], [7.948, 5.579, 23.469], [9.386, 2.086, 21.935], [10.7, 1.024, 15.614], [10.758, 9.094, 23.429], [4.136, 2.082, 21.93], [4.384, 3.392, 17.444], [8.472, 1.949, 16.339], [7.261, 7.088, 18.346], [10.29, 3.013, 15.855], [9.496, 3.837, 14.306], [6.798, 3.83, 23.036], [0.385, 0.344, 19.411], [9.394, 9.086, 21.949], [3.027, 7.334, 21.653], [8.312, 2.302, 18.288], [4.623, 7.862, 17.391], [9.708, 5.497, 19.774], [3.898, 0.388, 17.748], [10.715, 7.41, 15.137], [9.012, 1.465, 12.652], [1.571, 9.288, 19.115], [1.629, 0.329, 15.11], [2.786, 1.448, 13.484], [6.993, 5.079, 14.2], [8.362, 4.771, 14.813], [7.247, 4.138, 18.531], [2.073, 9.574, 15.95], [3.953, 5.582, 15.474], [1.989, 2.643, 12.832], [5.808, 0.112, 15.293], [9.329, 0.453, 16.353]]}, "run_times": ["melt and quench of 2 cells with the learned potential PET-MAD, 64 runs (158 atoms): 2,095 to 4,221 s each on 4 vCPUs (AMD EPYC, Intel Xeon).", "r²SCAN relaxation, 125 runs (158 atoms): 93 to 1,151 s each on 16 vCPUs (AMD EPYC, Intel Xeon).", "HSE06 single point, 4 runs (158 atoms): 336 to 896 s each on 16 vCPUs (AMD EPYC, Intel Xeon)."]}